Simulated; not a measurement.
{"material": "amorphous Ge₀.₆Hf₀.₄O₂ on GaN", "family": "amorphous insulators on GaN and silicon carbide", "design": {"channel": "GaN", "host": "Ge", "guest": "Hf", "share": 0.4, "nitrogen": 0}, "what": "one cell of amorphous Ge₀.₆Hf₀.₄O₂", "formula": "Hf14Ge21O70", "method": "Quenched from the melt with the learned potential PET-MAD, which also gave the vibrations, and relaxed with its cell in r²SCAN (our DFT code). The gap with vibrations is from one snapshot, so its difference from the gap at rest is noisy. A gap is at Γ. It passes over one filled level for every 20 anions, and up to as many empty ones that are spread over fewer than ten atoms. The optical permittivity is from r²SCAN in VASP.", "check_against_measurements": {"summary": "Barriers for holes were compared with 18 photoemission values from three groups, mostly of simple oxides on GaN. A change of insulator within one group's values was 0.63 eV off, against 1.03 eV for predicting no change, but among the metal oxides alone it was hardly better than predicting no change. Barriers for electrons failed the same check (1.6 eV off, no better than no change), and oxynitrides, the interface's own dipole and the other properties are unchecked.", "properties": {"barrier for holes": {"bar": "missed, with an error in a change of 0.63 eV, where 0.5 was allowed and predicting no change gives 1.03", "least_change_taken_as_resolved": "0.65 eV"}}, "failed": {"barrier for electrons": "an error in a change of 1.63 eV, against a bar of 0.50 and 1.60 for predicting no change"}}, "known_limit": "Against 12 measured cases on GaN and SiC, ten of this method's conduction edges were within about 0.8 eV, as often high as low. MgO's was about 3 eV too low, and that of an oxide of Al and Ti 1.5 eV too high. So a change in the barrier for electrons between insulators was no better than predicting none.", "caveats": ["By our own rule, a cell is partly crystallised if its cations' strongest Bragg peak is over half a perfect crystal's. Glassy ones have 0.15 to 0.4 of it, and some lie between.", "The hybrid's gaps of these glasses can miss those of real films by about 2 eV either way. Silica's is 9.9 eV against a measured 8.9 (Afanas'ev and Stesmans, 2000), and MgO's barriers on GaN are 2.3 eV for holes and 0.1 for electrons, against a measured 1.2 and 2.8 (Supardan and colleagues, 2019)."], "quench_ps": 14.4, "partly_crystallised": false, "density_g_cm3": 5.8, "optical_permittivity_zz": 3.279, "gap_ev": {"r2scan": 3.665, "hse06": 4.822, "dielectric_dependent_pbe0": 6.138, "dielectric_dependent_pbe0_with_vibrations": 5.592}, "cations": {"Ge": {"anions_around": 4.143, "median_bond_angstrom": 1.761}, "Hf": {"anions_around": 6.071, "median_bond_angstrom": 2.115}}, "largest_force_left_ev_angstrom": 0.045, "structure_from_learned_potential": {"lattice_angstrom": [[11.491, 0.0, 0.0], [0.0, 11.491, 0.0], [0.0, 0.0, 11.491]], "sites_fractional": [["O", 0.2194, 0.3011, 0.9571], ["Ge", 0.3242, 0.1934, 0.9443], ["Ge", 0.3033, 0.9564, 0.8158], ["O", 0.194, 0.6528, 0.293], ["Ge", 0.316, 0.6192, 0.209], ["O", 0.3837, 0.321, 0.2694], ["O", 0.7596, 0.0485, 0.2614], ["Ge", 0.479, 0.3637, 0.5574], ["O", 0.1373, 0.5268, 0.4944], ["O", 0.5074, 0.7872, 0.5827], ["Ge", 0.0863, 0.9551, 0.3368], ["O", 0.7093, 0.3038, 0.9576], ["O", 0.8402, 0.2724, 0.3847], ["Ge", 0.6008, 0.5876, 0.8375], ["O", 0.4338, 0.5704, 0.29], ["O", 0.6144, 0.6612, 0.163], ["O", 0.4383, 0.8934, 0.7899], ["O", 0.252, 0.8931, 0.9538], ["O", 0.1558, 0.902, 0.4611], ["Ge", 0.9598, 0.1455, 0.8263], ["O", 0.6126, 0.4109, 0.2018], ["O", 0.6142, 0.0149, 0.6548], ["Ge", 0.0675, 0.3944, 0.7565], ["O", 0.5793, 0.8647, 0.3068], ["O", 0.575, 0.521, 0.972], ["O", 0.1696, 0.9591, 0.209], ["O", 0.7827, 0.2564, 0.6211], ["Hf", 0.4057, 0.153, 0.3622], ["O", 0.3202, 0.1085, 0.8171], ["O", 0.0438, 0.2991, 0.4773], ["O", 0.1231, 0.693, 0.0074], ["Hf", 0.7165, 0.2191, 0.2684], ["Hf", 0.1757, 0.3811, 0.1074], ["Hf", 0.4202, 0.7174, 0.7174], ["O", 0.2831, 0.5145, 0.1061], ["O", 0.0667, 0.0467, 0.8756], ["O", 0.9648, 0.4772, 0.6627], ["O", 0.9647, 0.2113, 0.9696], ["Hf", 0.3321, 0.9505, 0.129], ["O", 0.002, 0.0833, 0.3385], ["Ge", 0.8479, 0.6281, 0.4582], ["O", 0.4333, 0.0424, 0.2264], ["O", 0.9572, 0.6075, 0.3523], ["O", 0.7266, 0.5388, 0.7616], ["O", 0.7695, 0.8587, 0.7475], ["O", 0.8194, 0.1114, 0.7919], ["Hf", 0.0748, 0.0857, 0.0484], ["Ge", 0.8728, 0.5356, 0.7775], ["O", 0.7235, 0.6758, 0.3869], ["O", 0.5897, 0.1098, 0.861], ["Hf", 0.1977, 0.2309, 0.536], ["Ge", 0.1224, 0.9459, 0.605], ["O", 0.2234, 0.1681, 0.3805], ["O", 0.446, 0.0217, 0.4652], ["Hf", 0.6129, 0.968, 0.1368], ["Hf", 0.629, 0.9124, 0.832], ["O", 0.1963, 0.3848, 0.6603], ["Ge", 0.6535, 0.5274, 0.1027], ["O", 0.975, 0.9308, 0.635], ["O", 0.7652, 0.8395, 0.1794], ["Hf", 0.6666, 0.1681, 0.7078], ["Hf", 0.8628, 0.3545, 0.021], ["O", 0.1005, 0.4179, 0.2751], ["O", 0.8007, 0.4935, 0.5023], ["O", 0.3838, 0.4831, 0.5449], ["Hf", 0.0061, 0.2514, 0.3067], ["Ge", 0.8407, 0.8566, 0.6147], ["O", 0.9461, 0.9949, 0.1075], ["O", 0.2182, 0.886, 0.7098], ["Ge", 0.596, 0.2063, 0.9779], ["O", 0.4775, 0.9195, 0.0446], ["O", 0.1033, 0.2252, 0.1577], ["Ge", 0.4883, 0.424, 0.3008], ["Ge", 0.0533, 0.5772, 0.9418], ["O", 0.6266, 0.1474, 0.1154], ["Ge", 0.2487, 0.5215, 0.5973], ["Ge", 0.0976, 0.5519, 0.3527], ["Ge", 0.2654, 0.7383, 0.9788], ["O", 0.553, 0.2998, 0.671], ["O", 0.5854, 0.7395, 0.84], ["O", 0.2676, 0.656, 0.6554], ["O", 0.8829, 0.7091, 0.5824], ["Ge", 0.6742, 0.7514, 0.2696], ["O", 0.3252, 0.7525, 0.1264], ["O", 0.8728, 0.2785, 0.1765], ["Hf", 0.5743, 0.9184, 0.5038], ["O", 0.9621, 0.8642, 0.3164], ["O", 0.0274, 0.2493, 0.7283], ["O", 0.7546, 0.9034, 0.4998], ["O", 0.2658, 0.0936, 0.0473], ["Ge", 0.8692, 0.9455, 0.2274], ["O", 0.6919, 0.9418, 0.9873], ["O", 0.9366, 0.6426, 0.8659], ["O", 0.0339, 0.4645, 0.0476], ["O", 0.5787, 0.1977, 0.3576], ["O", 0.9219, 0.4104, 0.8578], ["O", 0.3481, 0.6747, 0.8793], ["O", 0.4535, 0.2619, 0.9829], ["Hf", 0.8829, 0.3515, 0.5372], ["O", 0.561, 0.4108, 0.4353], ["O", 0.4955, 0.5607, 0.734], ["O", 0.3753, 0.2538, 0.5214], ["O", 0.1386, 0.5034, 0.8384], ["O", 0.7989, 0.5087, 0.0741], ["O", 0.1591, 0.091, 0.6158]]}, "structure_after_r2scan": {"lattice_angstrom": [[10.851, 0.107, -0.405], [0.107, 11.689, 0.325], [-0.405, 0.325, 11.637]], "sites_fractional": [["O", 0.2136, 0.2975, 0.9746], ["Ge", 0.3179, 0.1855, 0.9595], ["Ge", 0.3181, 0.9567, 0.8332], ["O", 0.2009, 0.6423, 0.2934], ["Ge", 0.326, 0.6118, 0.2128], ["O", 0.3468, 0.3418, 0.2603], ["O", 0.746, 0.0632, 0.3051], ["Ge", 0.4753, 0.3652, 0.5708], ["O", 0.1123, 0.5266, 0.4867], ["O", 0.5045, 0.8102, 0.6034], ["Ge", 0.0946, 0.9398, 0.3349], ["O", 0.7128, 0.3388, 0.9446], ["O", 0.8403, 0.2737, 0.3845], ["Ge", 0.5778, 0.5573, 0.8318], ["O", 0.454, 0.5554, 0.2934], ["O", 0.6035, 0.6768, 0.1378], ["O", 0.4559, 0.8929, 0.8053], ["O", 0.2757, 0.8951, 0.9697], ["O", 0.1848, 0.9083, 0.4638], ["Ge", 0.9814, 0.1545, 0.8491], ["O", 0.6176, 0.4182, 0.2028], ["O", 0.6391, 0.0042, 0.6576], ["Ge", 0.0758, 0.3981, 0.7697], ["O", 0.5158, 0.8508, 0.3057], ["O", 0.5544, 0.5163, 0.9751], ["O", 0.1567, 0.9417, 0.1994], ["O", 0.766, 0.2602, 0.6155], ["Hf", 0.3828, 0.1702, 0.3722], ["O", 0.3245, 0.107, 0.8336], ["O", 0.0351, 0.3015, 0.4995], ["O", 0.1139, 0.7016, 0.0003], ["Hf", 0.7152, 0.2248, 0.2605], ["Hf", 0.204, 0.3714, 0.1293], ["Hf", 0.3967, 0.7241, 0.7242], ["O", 0.2814, 0.5259, 0.1014], ["O", 0.0799, 0.0468, 0.9171], ["O", 0.9516, 0.4679, 0.6662], ["O", 0.9588, 0.2093, 0.9861], ["Hf", 0.3688, 0.9403, 0.1555], ["O", 0.9995, 0.0691, 0.3199], ["Ge", 0.8462, 0.6315, 0.4156], ["O", 0.3623, 0.0411, 0.2782], ["O", 0.9429, 0.6025, 0.3057], ["O", 0.7029, 0.5094, 0.7538], ["O", 0.7862, 0.79, 0.6983], ["O", 0.8453, 0.112, 0.7863], ["Hf", 0.0718, 0.0802, 0.0853], ["Ge", 0.8588, 0.5161, 0.7784], ["O", 0.7085, 0.6994, 0.3647], ["O", 0.6239, 0.1196, 0.8855], ["Hf", 0.1905, 0.2343, 0.5752], ["Ge", 0.1376, 0.9378, 0.6033], ["O", 0.194, 0.1865, 0.4074], ["O", 0.4839, 0.0626, 0.4763], ["Hf", 0.6908, 0.9937, 0.0397], ["Hf", 0.6461, 0.8613, 0.7697], ["O", 0.2009, 0.396, 0.6692], ["Ge", 0.6474, 0.5374, 0.1023], ["O", 0.9818, 0.9191, 0.6117], ["O", 0.7365, 0.8743, 0.1858], ["Hf", 0.6756, 0.1566, 0.7154], ["Hf", 0.8769, 0.3657, 0.0327], ["O", 0.0995, 0.4104, 0.2784], ["O", 0.792, 0.5051, 0.4722], ["O", 0.3739, 0.4833, 0.5303], ["Hf", 0.0217, 0.2477, 0.3259], ["Ge", 0.8578, 0.8302, 0.5759], ["O", 0.8907, 0.0147, 0.115], ["O", 0.2353, 0.8764, 0.7219], ["Ge", 0.6057, 0.2371, 0.9705], ["O", 0.5187, 0.9611, 0.0752], ["O", 0.1157, 0.2202, 0.1766], ["Ge", 0.4967, 0.4028, 0.3042], ["Ge", 0.0576, 0.5759, 0.9448], ["O", 0.6663, 0.1633, 0.0995], ["Ge", 0.2401, 0.5275, 0.5885], ["Ge", 0.0911, 0.5457, 0.3385], ["Ge", 0.2663, 0.7431, 0.9892], ["O", 0.5454, 0.2951, 0.694], ["O", 0.5823, 0.707, 0.8207], ["O", 0.2495, 0.664, 0.6332], ["O", 0.9219, 0.7068, 0.5236], ["Ge", 0.635, 0.7727, 0.2467], ["O", 0.3391, 0.7493, 0.1348], ["O", 0.8768, 0.2784, 0.183], ["Hf", 0.5666, 0.916, 0.4852], ["O", 0.9563, 0.8601, 0.3261], ["O", 0.0686, 0.2468, 0.7555], ["O", 0.7487, 0.8999, 0.4779], ["O", 0.2782, 0.0859, 0.0677], ["Ge", 0.8545, 0.9679, 0.259], ["O", 0.7251, 0.9027, 0.9154], ["O", 0.9189, 0.6234, 0.8641], ["O", 0.0429, 0.4639, 0.0527], ["O", 0.5431, 0.2397, 0.3091], ["O", 0.9303, 0.3949, 0.8605], ["O", 0.3363, 0.6866, 0.8814], ["O", 0.451, 0.2668, 0.9833], ["Hf", 0.8633, 0.3588, 0.5291], ["O", 0.5627, 0.3916, 0.4507], ["O", 0.4503, 0.5514, 0.7355], ["O", 0.3661, 0.2576, 0.5331], ["O", 0.1452, 0.5109, 0.8434], ["O", 0.7993, 0.5149, 0.0771], ["O", 0.1649, 0.0785, 0.6297]]}, "run_times": ["r²SCAN and HSE06 on the channel's crystal in our DFT code (4 atoms): 11 s on 16 vCPUs (Intel Xeon).", "melt, quench and vibrations of the glass with PET-MAD, 6 runs (105 atoms): 1,406 to 3,034 s each on 4 vCPUs (AMD EPYC).", "r²SCAN relaxation of the glass in our DFT code, 6 runs (105 atoms): 197 to 761 s each on 16 vCPUs (Intel Xeon).", "levels of the glass in our DFT code, once with HSE06 and twice with dielectric-dependent PBE0, 6 runs (105 atoms): 681 to 1,047 s each on 16 vCPUs (Intel Xeon).", "melt and quench of the insulator on the channel with PET-MAD, 10 runs (291 atoms): 1,148 to 2,631 s each on 16 vCPUs (AMD EPYC).", "r²SCAN relaxation of the stack in our DFT code, 10 runs (381 atoms): 416 to 1,495 s each on 16 vCPUs (Intel Xeon)."]}